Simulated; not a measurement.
{"series": "The Hf–Si system: Hall coefficients", "what_changes": "the structure, and the share of Si where the formulas differ", "about": "These values are gathered from the members' own records, and the series may have further members that aren't given here. A pair of members is compared in the methods that have both. The methods disagree on it if two put it in opposite orders, each by more than any stated margin, and it's otherwise too close to tell if one is within that margin. Signs are counted likewise. A percentage is null where the mean size is within the margin. Agreement between methods doesn't show that they're right.", "quantities": [{"quantity": "the mean weak-field Hall coefficient at 295 K, for equal mean free paths, in 1e-10 m³/C", "methods_and_checks": ["Plane-wave PAW DFT, on perfect crystals at zero pressure, some of which may really be disordered, or stable only at another pressure or temperature. The main method is r²SCAN. Every method takes the main one's 0 K lattice. The transport is semiclassical, and the scattering isn't calculated: all states are assumed to have equal paths. The mean is a third of the Hall tensor's trace, and is negative for electrons. Our Hall coefficients missed their lab check, which was fixed beforehand for equal paths. In 15 nonmagnetic compounds at room temperature, two of them silicides and none an aluminide, the main method's differed from the measured ones by a median 59%, with one sign wrong, and 5 of 14 elements' signs were wrong too. For equal times the compounds' differed by 57%, with no sign wrong. With the phonons' own scattering they differed by 39%, with no sign wrong, in the 14 that gave a value. Most of the measurements are of films or were read off figures, and three doubtful ones were left out. Other studies of three of our worst misses, which we looked for only afterwards, differ from those used by up to tenfold and lie nearer to ours, so these figures may overstate our errors up to twofold."], "members": [{"member": "Hf2Si (I4/mcm)", "note": "For a field along at least one axis, the Hall coefficient's sign depends on the scattering. In r²SCAN its ρλ differs 2.7-fold between directions, so a polycrystal's Hall coefficient can lie far from this mean.", "r²SCAN": 4.72, "PBEsol": 4.34, "LAK": 4.63, "HSE06": 4.81, "r²SCAN with spin–orbit coupling": 4.64}, {"member": "Hf5Si3 (P6_3/mcm)", "note": "In HSE06 the program warned of a possible lower state, with a gap or unpaired spins, though true metals can get that warning too. None was searched for. The mean Hall coefficient's sign depends on the scattering: r²SCAN's for equal paths is the opposite of that for equal times, and so may be wrong. In r²SCAN its bands' parts of the mean Hall coefficient for equal paths nearly cancel, so unequal scattering could change even its sign.", "r²SCAN": -1.4, "PBEsol": -1.38, "LAK": -1.43, "HSE06": -0.011, "r²SCAN with spin–orbit coupling": -1.32}, {"member": "Hf3Si2 (P4/mbm)", "note": "In HSE06 the program warned of a possible lower state, with a gap or unpaired spins, though true metals can get that warning too. None was searched for. For a field along at least one axis, the Hall coefficient's sign depends on the scattering.", "r²SCAN": 1.39, "PBEsol": 1.61, "LAK": 0.631, "HSE06": 0.523, "r²SCAN with spin–orbit coupling": 1.2}, {"member": "HfSi (Pnma)", "r²SCAN": -10.5, "PBEsol": -10.2, "LAK": -11.6, "HSE06": -11.6, "r²SCAN with spin–orbit coupling": -17.5}, {"member": "HfSi2 (Cmcm)", "note": "In r²SCAN its ρλ differs 2.4-fold between directions, so a polycrystal's Hall coefficient can lie far from this mean.", "r²SCAN": -16.1, "PBEsol": -15.2, "LAK": -16.0, "HSE06": -16.3, "r²SCAN with spin–orbit coupling": -16.6}], "agreement": {"margin": 0.05, "all methods": {"on_each_member's_sign": {"agree": 4, "disagree": 0, "too_close_to_tell": 1}, "on_each_pair's_order": {"agree": 9, "disagree": 1}}, "PBEsol against r²SCAN": {"on_each_member's_sign": {"agree": 5, "disagree": 0}, "on_each_pair's_order": {"agree": 10, "disagree": 0}, "mean_difference": 0.212, "mean_absolute_difference_as_percent_of_the_mean_size": 5.3, "mean_absolute_difference_in_changes_between_members_as_percent_of_their_mean_size": 5.3}, "LAK against r²SCAN": {"on_each_member's_sign": {"agree": 5, "disagree": 0}, "on_each_pair's_order": {"agree": 10, "disagree": 0}, "mean_difference": -0.376, "mean_absolute_difference_as_percent_of_the_mean_size": 6.1, "mean_absolute_difference_in_changes_between_members_as_percent_of_their_mean_size": 5.8}, "HSE06 against r²SCAN": {"on_each_member's_sign": {"agree": 4, "disagree": 0, "too_close_to_tell": 1}, "on_each_pair's_order": {"agree": 10, "disagree": 0}, "mean_difference": -0.138, "mean_absolute_difference_as_percent_of_the_mean_size": 10.7, "mean_absolute_difference_in_changes_between_members_as_percent_of_their_mean_size": 11.1}, "r²SCAN with spin–orbit coupling against r²SCAN": {"on_each_member's_sign": {"agree": 5, "disagree": 0}, "on_each_pair's_order": {"agree": 9, "disagree": 1}, "mean_difference": -1.54, "mean_absolute_difference_as_percent_of_the_mean_size": 23.0, "mean_absolute_difference_in_changes_between_members_as_percent_of_their_mean_size": 27.2}}}, {"quantity": "the mean weak-field Hall coefficient at 295 K, for equal relaxation times, in 1e-10 m³/C", "methods_and_checks": ["Plane-wave PAW DFT, on perfect crystals at zero pressure, some of which may really be disordered, or stable only at another pressure or temperature. The main method is r²SCAN. Every method takes the main one's 0 K lattice. The transport is semiclassical, and the scattering isn't calculated: all states are assumed to have equal times. The mean is a third of the Hall tensor's trace, and is negative for electrons. Our Hall coefficients missed their lab check, which was fixed beforehand for equal paths. In 15 nonmagnetic compounds at room temperature, two of them silicides and none an aluminide, the main method's differed from the measured ones by a median 59%, with one sign wrong, and 5 of 14 elements' signs were wrong too. For equal times the compounds' differed by 57%, with no sign wrong. With the phonons' own scattering they differed by 39%, with no sign wrong, in the 14 that gave a value. Most of the measurements are of films or were read off figures, and three doubtful ones were left out. Other studies of three of our worst misses, which we looked for only afterwards, differ from those used by up to tenfold and lie nearer to ours, so these figures may overstate our errors up to twofold."], "members": [{"member": "Hf2Si (I4/mcm)", "note": "For a field along at least one axis, the Hall coefficient's sign depends on the scattering. In r²SCAN its ρλ differs 2.7-fold between directions, so a polycrystal's Hall coefficient can lie far from this mean.", "r²SCAN": 9.21, "PBEsol": 7.85, "LAK": 9.94, "HSE06": 10.3, "r²SCAN with spin–orbit coupling": 8.83}, {"member": "Hf5Si3 (P6_3/mcm)", "note": "In HSE06 the program warned of a possible lower state, with a gap or unpaired spins, though true metals can get that warning too. None was searched for. The mean Hall coefficient's sign depends on the scattering: r²SCAN's for equal paths is the opposite of that for equal times, and so may be wrong. In r²SCAN its bands' parts of the mean Hall coefficient for equal paths nearly cancel, so unequal scattering could change even its sign.", "r²SCAN": 1.61, "PBEsol": 1.67, "LAK": 1.53, "HSE06": 2.95, "r²SCAN with spin–orbit coupling": 1.89}, {"member": "Hf3Si2 (P4/mbm)", "note": "In HSE06 the program warned of a possible lower state, with a gap or unpaired spins, though true metals can get that warning too. None was searched for. For a field along at least one axis, the Hall coefficient's sign depends on the scattering.", "r²SCAN": 0.427, "PBEsol": 0.694, "LAK": 0.43, "HSE06": 0.346, "r²SCAN with spin–orbit coupling": 0.096}, {"member": "HfSi (Pnma)", "r²SCAN": -16.7, "PBEsol": -16.3, "LAK": -17.5, "HSE06": -17.9, "r²SCAN with spin–orbit coupling": -28.5}, {"member": "HfSi2 (Cmcm)", "note": "In r²SCAN its ρλ differs 2.4-fold between directions, so a polycrystal's Hall coefficient can lie far from this mean.", "r²SCAN": -13.0, "PBEsol": -12.5, "LAK": -12.8, "HSE06": -13.0, "r²SCAN with spin–orbit coupling": -12.8}], "agreement": {"margin": 0.05, "all methods": {"on_each_member's_sign": {"agree": 5, "disagree": 0}, "on_each_pair's_order": {"agree": 10, "disagree": 0}}, "PBEsol against r²SCAN": {"on_each_member's_sign": {"agree": 5, "disagree": 0}, "on_each_pair's_order": {"agree": 10, "disagree": 0}, "mean_difference": -0.0266, "mean_absolute_difference_as_percent_of_the_mean_size": 6.3, "mean_absolute_difference_in_changes_between_members_as_percent_of_their_mean_size": 6.1}, "LAK against r²SCAN": {"on_each_member's_sign": {"agree": 5, "disagree": 0}, "on_each_pair's_order": {"agree": 10, "disagree": 0}, "mean_difference": 0.0106, "mean_absolute_difference_as_percent_of_the_mean_size": 4.4, "mean_absolute_difference_in_changes_between_members_as_percent_of_their_mean_size": 5.0}, "HSE06 against r²SCAN": {"on_each_member's_sign": {"agree": 5, "disagree": 0}, "on_each_pair's_order": {"agree": 10, "disagree": 0}, "mean_difference": 0.23, "mean_absolute_difference_as_percent_of_the_mean_size": 9.1, "mean_absolute_difference_in_changes_between_members_as_percent_of_their_mean_size": 9.4}, "r²SCAN with spin–orbit coupling against r²SCAN": {"on_each_member's_sign": {"agree": 5, "disagree": 0}, "on_each_pair's_order": {"agree": 10, "disagree": 0}, "mean_difference": -2.41, "mean_absolute_difference_as_percent_of_the_mean_size": 31.7, "mean_absolute_difference_in_changes_between_members_as_percent_of_their_mean_size": 37.2}}}, {"quantity": "the mean weak-field Hall coefficient at 295 K, for the phonons' own scattering, in 1e-10 m³/C", "methods_and_checks": ["Plane-wave PAW DFT, on perfect crystals at zero pressure, some of which may really be disordered, or stable only at another pressure or temperature. The main method is r²SCAN. The linearised Boltzmann equation was solved at 295 K, at each functional's own 0 K lattice and without spin–orbit coupling, with harmonic phonons and their couplings from density-functional perturbation theory. It leaves out thermal expansion, anharmonicity, defects and all other scattering. The mean is a third of the Hall tensor's trace, and is negative for electrons. Our Hall coefficients missed their lab check, which was fixed beforehand for equal paths. In 15 nonmagnetic compounds at room temperature, two of them silicides and none an aluminide, the main method's differed from the measured ones by a median 59%, with one sign wrong, and 5 of 14 elements' signs were wrong too. For equal times the compounds' differed by 57%, with no sign wrong. With the phonons' own scattering they differed by 39%, with no sign wrong, in the 14 that gave a value. Most of the measurements are of films or were read off figures, and three doubtful ones were left out. Other studies of three of our worst misses, which we looked for only afterwards, differ from those used by up to tenfold and lie nearer to ours, so these figures may overstate our errors up to twofold."], "members": [{"member": "Hf2Si (I4/mcm)", "note": "In r²SCAN its ρλ differs 2.7-fold between directions, so a polycrystal's Hall coefficient can lie far from this mean.", "r²SCAN": 10.8}, {"member": "HfSi (Pnma)", "r²SCAN": -17.0}, {"member": "HfSi2 (Cmcm)", "note": "In r²SCAN its ρλ differs 2.4-fold between directions, so a polycrystal's Hall coefficient can lie far from this mean.", "r²SCAN": -13.5}]}, {"quantity": "the transverse magnetoresistance at 295 K, in 10 T and for a path of 10 nm, in %", "methods_and_checks": ["Plane-wave PAW DFT, on perfect crystals at zero pressure, some of which may really be disordered, or stable only at another pressure or temperature. The main method is r²SCAN. Every method takes the main one's 0 K lattice. The transport is semiclassical, and the scattering isn't calculated: all states are assumed to have equal paths. It's a mean over three axes at right angles, and has no lab check."], "members": [{"member": "Hf2Si (I4/mcm)", "r²SCAN": 2.4, "PBEsol": 1.9, "LAK": 2.6, "HSE06": 2.7, "r²SCAN with spin–orbit coupling": 2.2}, {"member": "Hf5Si3 (P6_3/mcm)", "note": "In HSE06 the program warned of a possible lower state, with a gap or unpaired spins, though true metals can get that warning too. None was searched for.", "r²SCAN": 2.3, "PBEsol": 2.4, "LAK": 2.5, "HSE06": 2.1, "r²SCAN with spin–orbit coupling": 2.1}, {"member": "Hf3Si2 (P4/mbm)", "note": "In HSE06 the program warned of a possible lower state, with a gap or unpaired spins, though true metals can get that warning too. None was searched for.", "r²SCAN": 0.98, "PBEsol": 0.95, "LAK": 0.85, "HSE06": 0.91, "r²SCAN with spin–orbit coupling": 1.4}, {"member": "HfSi (Pnma)", "r²SCAN": 4.4, "PBEsol": 4.2, "LAK": 4.5, "HSE06": 4.6, "r²SCAN with spin–orbit coupling": 4.1}, {"member": "HfSi2 (Cmcm)", "r²SCAN": 2.0, "PBEsol": 1.9, "LAK": 2.0, "HSE06": 2.0, "r²SCAN with spin–orbit coupling": 2.0}], "agreement": {"margin": 0.01, "all methods": {"on_each_member's_sign": {"agree": 5, "disagree": 0}, "on_each_pair's_order": {"agree": 8, "disagree": 1, "too_close_to_tell": 1}}, "PBEsol against r²SCAN": {"on_each_member's_sign": {"agree": 5, "disagree": 0}, "on_each_pair's_order": {"agree": 8, "disagree": 1, "too_close_to_tell": 1}, "mean_difference": -0.146, "mean_absolute_difference_as_percent_of_the_mean_size": 7.7, "mean_absolute_difference_in_changes_between_members_as_percent_of_their_mean_size": 18.9}, "LAK against r²SCAN": {"on_each_member's_sign": {"agree": 5, "disagree": 0}, "on_each_pair's_order": {"agree": 10, "disagree": 0}, "mean_difference": 0.074, "mean_absolute_difference_as_percent_of_the_mean_size": 5.2, "mean_absolute_difference_in_changes_between_members_as_percent_of_their_mean_size": 11.9}, "HSE06 against r²SCAN": {"on_each_member's_sign": {"agree": 5, "disagree": 0}, "on_each_pair's_order": {"agree": 10, "disagree": 0}, "mean_difference": 0.046, "mean_absolute_difference_as_percent_of_the_mean_size": 6.4, "mean_absolute_difference_in_changes_between_members_as_percent_of_their_mean_size": 17.5}, "r²SCAN with spin–orbit coupling against r²SCAN": {"on_each_member's_sign": {"agree": 5, "disagree": 0}, "on_each_pair's_order": {"agree": 10, "disagree": 0}, "mean_difference": -0.056, "mean_absolute_difference_as_percent_of_the_mean_size": 9.3, "mean_absolute_difference_in_changes_between_members_as_percent_of_their_mean_size": 22.7}}}]}